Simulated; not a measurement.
{"molecule": "Ga(Me-amd)", "what": "The cross section and rate for the ionisation of (N,N'-dimethylacetamidinato)gallium by electrons, with its polarisability, in the gas", "formula": "C4H9GaN2", "ligands": {"Me-amd": "N,N'-dimethylacetamidinato"}, "about": "Each species is calculated as one molecule in vacuum, in its lowest form found. Molecules are chosen to fill series, and some have never been made.", "series": ["The ions of M(Me-amd), in the gas", "The ions of GaX, in the gas", "The ions of GaMeₙ(Me-amd), in the gas"], "method": {"structure": "The lowest form found of the neutral, a singlet, from starts that the learned potential OrbMol-v2 proposed. It was relaxed in ωB97X-D3(BJ), in PySCF.", "cross_section": "The binary-encounter-Bethe (BEB) model of Kim and Rudd (Phys. Rev. A 50, 3954), a formula with no fitted constant, on the binding and kinetic energies of Hartree–Fock orbitals from PySCF 2.15.1. Those are in def2-TZVP. The level with the largest share (98%) of the orbital that ωB97X-D3(BJ)'s ion lacks is moved to ωB97M-V's vertical ionisation energy, as is any that lies above that, and the others keep Hartree–Fock's energies, which are often too deep. The rates depend strongly on those levels, so they're rougher than the peak. It's the total over all the ions that a collision gives, but leaves out excitation followed by autoionisation. Orbitals of like energies are listed together. Atoms beyond Ne have that basis uncontracted, and SBKJC core potentials, after Huo and Kim (Chem. Phys. Lett. 319, 576). Ionisation from those cores is left out.", "on_G₀W₀'s_levels": "The same sum, on ωB97X-D3(BJ)'s orbitals in that basis, with their binding energies from PySCF's G₀W₀ (density-fitted, by analytic continuation), and with no level moved. Each estimates a band of the photoelectron spectrum, without spin–orbit coupling, though beyond about 20 eV a real band often breaks up into satellites. Levels that DFT puts deeper than 40 eV only keep DFT's energies, and are marked so. A level's make-up is Löwdin's, in the free atoms' orbitals.", "dipole_and_polarisability": "ωB97M-V without its VV10 term, in PySCF, with all electrons in x2c-TZVPPall and diffuse functions. The polarisability is the electronic part alone, from the dipole in small static fields."}, "checks_against_measurements": ["On 13 measured peak cross sections of main-group molecules (etchants, CO2 and halides of Si, Ga, Ge and Sn), BEB on Hartree–Fock's levels is off by a mean of 1.54 Å² (20.6%), and it misses the limits that were set beforehand (20% in values, 50% in their differences, and 85% of those with the right sign). Its mean signed error is -9.8%, and its largest is 3.71 Å². Its differences between related molecules are 38% off, and 10 of the 11 that are clearly not zero have the right sign. On those 13, BEB on G₀W₀'s levels is off by 22.7%, and misses the limits too. On 7 more (alcohols, oxides of nitrogen and C2H2), which are too few to judge, the two are off by 12.5% and 20.6%, or 16.1% and 19.5% with a rough value for SiMe4.", "The rates, and the cross sections away from the peak, aren't checked.", "On 240 measured photoelectron bands up to 20 eV, of 50 small closed-shell molecules with no metal (matched in order), G₀W₀ is off by a mean of 0.24 eV (1.6%) and at most 1.0 eV, which passes the limit of 3% that was set beforehand. On 58 measured first bands of closed shells, many with heavy atoms, G₀W₀ is off by a mean of 0.15 eV (1.3%) and at most 0.5 eV, which passes the limit of 3% that was set beforehand. Radicals' aren't checked.", "On 16 measured polarisabilities (of hydrides, halides, three metallocenes and OsO4), ωB97M-V is off by a mean of 0.31 Å³ (3.6%), which passes the limit of 6% that was set beforehand, as do its trends. It had no case like this one, so this counts as unchecked."], "vertical_ionisation_energy_eV": {"ωB97M-V": 7.66, "PBE0-D3(BJ)": 7.41, "r²SCAN-D4": 7.34, "B2GP-PLYP-D3(BJ)": 7.55, "CCSD(T)": 7.7}, "Hartree–Fock_orbitals_[binding_eV,kinetic_eV,electrons]": [[7.6, 27.2, 2, "moved to the ionisation energy"], [8.6, 44.4, 2], [11.9, 46.3, 2], [12.6, 33.9, 2], [13.0, 34.2, 2], [14.6, 37.6, 2], [15.1, 32.5, 2], [15.4, 28.5, 4], [15.8, 26.6, 2], [17.1, 26.1, 2], [17.8, 33.1, 2], [17.9, 36.5, 2], [19.5, 40.9, 2], [23.9, 42.6, 2], [26.1, 39.9, 2], [27.3, 38.9, 2], [30.4, 289.3, 2], [30.6, 351.2, 8], [31.4, 111.2, 2], [34.5, 51.6, 2], [121.8, 166.7, 6], [177.8, 88.6, 2], [306.6, 436.0, 8], [422.5, 601.8, 4]], "BEB_cross_section_Å²": {"8 eV": 0.0926, "10 eV": 0.866, "12 eV": 1.68, "15 eV": 3.2, "20 eV": 6.61, "30 eV": 11.8, "50 eV": 16.2, "70 eV": 17.2, "100 eV": 16.8, "200 eV": 13.5, "500 eV": 8.14, "1000 eV": 5.03}, "its_peak": {"eV": 75, "Å²": 17.2}, "BEB_rate_coefficient_for_Maxwellian_electrons_m³_per_s": {"kT = 2 eV": {"value": 9.4e-16, "with_the_methods'_highest_and_lowest_ionisation_energies": [9.2e-16, 1.1e-15]}, "kT = 3 eV": {"value": 5.3e-15, "with_the_methods'_highest_and_lowest_ionisation_energies": [5.3e-15, 5.9e-15]}, "kT = 5 eV": {"value": 2.7e-14, "with_the_methods'_highest_and_lowest_ionisation_energies": [2.7e-14, 2.9e-14]}, "kT = 10 eV": {"value": 1.2e-13, "with_the_methods'_highest_and_lowest_ionisation_energies": [1.2e-13, 1.3e-13]}}, "on_G₀W₀'s_levels": {"G₀W₀_levels_[binding_eV,kinetic_eV,electrons,make-up]": [[7.6, 33.2, 2, "42% Ga 4s, 24% Ga 4p"], [7.8, 46.6, 2, "86% N 2p"], [10.6, 49.3, 2, "57% N 2p"], [11.6, 34.9, 2, "42% C 2p, 34% N 2p"], [12.1, 32.5, 2, "38% Ga 4s, 26% C 2p"], [13.5, 38.7, 2, "52% C 2p, 23% H 1s"], [14.1, 33.8, 2, "53% C 2p, 32% H 1s"], [14.4, 29.2, 4, "58% C 2p, 31% H 1s"], [14.7, 27.2, 2, "55% C 2p, 31% H 1s"], [15.6, 26.7, 2, "56% C 2p, 20% H 1s"], [16.2, 33.2, 2, "50% C 2p, 24% N 2p"], [16.3, 37.8, 2, "45% C 2p, 30% N 2p"], [17.3, 41.4, 2, "35% C 2p"], [21.1, 46.3, 2, "30% C 2s, 30% H 1s"], [22.9, 72.5, 2, "36% C 2s, 23% H 1s"], [23.8, 71.8, 2, "45% C 2s, 23% H 1s"], [25.0, 339.0, 10, "95% Ga 3d"], [26.4, 53.5, 2, "43% N 2s, 24% C 2p"], [29.0, 50.3, 2, "40% N 2s, 33% C 2s"], [103.9, 165.6, 6, "100% Ga 3p", "DFT's"], [154.8, 87.9, 2, "100% Ga 3s", "DFT's"], [280.4, 435.5, 8, "99% C 1s", "DFT's"], [391.3, 601.3, 4, "100% N 1s", "DFT's"]], "BEB_cross_section_Å²": {"8 eV": 0.11, "10 eV": 0.985, "12 eV": 1.94, "15 eV": 3.88, "20 eV": 8.0, "30 eV": 13.8, "50 eV": 18.5, "70 eV": 19.4, "100 eV": 18.9, "200 eV": 15.2, "500 eV": 9.13, "1000 eV": 5.64}, "its_peak": {"eV": 73, "Å²": 19.5}, "BEB_rate_coefficient_for_Maxwellian_electrons_m³_per_s": {"kT = 2 eV": 1.1e-15, "kT = 3 eV": 6.4e-15, "kT = 5 eV": 3.2e-14, "kT = 10 eV": 1.5e-13}, "agreement": "Its first level, at 7.65 eV, is within 1% of ωB97M-V's vertical ionisation energy. Its peak is 13% above that on Hartree–Fock's levels, and its rate at kT = 3 eV is 19% above theirs."}, "in_ωB97M-V": {"dipole_moment_D": 2.83, "mean_polarisability_Å³": 15.6}, "atoms_in_ωB97X-D3(BJ)_Å": "Ga 0.000 0.000 0.000; C -2.412 2.378 -0.257; N -1.833 1.082 0.009; C -2.529 0.020 0.385; C -4.020 -0.012 0.593; N -1.757 -1.047 0.557; C -2.272 -2.333 0.958; H -2.904 2.819 0.630; H -1.609 3.068 -0.557; H -3.150 2.360 -1.080; H -4.249 -0.376 1.607; H -4.480 0.974 0.457; H -4.478 -0.719 -0.117; H -2.757 -2.310 1.953; H -1.439 -3.049 1.020; H -3.006 -2.746 0.240", "run_times": ["ωB97X-D3(BJ) relaxations of a neutral species, with its vibrations, and its single points in four functionals and with spin–orbit coupling, and its ions at that structure, its Hartree–Fock orbitals and its dipole in small fields, in PySCF (16 atoms): 698 s on 8 vCPUs (AMD EPYC).", "ωB97X-D3(BJ) single points of a neutral and its cation, with the neutral's Hartree–Fock orbitals and G0W0 levels, in PySCF (16 atoms): 117 s on 8 vCPUs (Intel Xeon)."]}